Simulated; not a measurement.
{"material": "amorphous Zn₄₀Si₃₆B₂₄ oxide", "family": "silicate glasses and oxynitrides", "design": {"base": "Si", "second": "Zn", "second_percent": 40, "third": "B", "third_percent": 24, "fourth": null, "fourth_percent": 0, "nitrogen": 0}, "nominal_atomic_percent": {"B": 9.68, "O": 59.68, "Si": 14.52, "Zn": 16.13}, "method": "One cell of this glass, which learned potentials quenched from the melt and DFT then relaxed. One cell's values scatter about the glass's. Springs kept the hot anions from pairing. So fast a quench leaves more disorder than a real glass has, and the composition may really crystallise or unmix. VASP then calculated the cells in r²SCAN+rVV10 at one k-point, without spin. A cell counts as relaxed if no force is over 0.15 eV/Å. A learned potential proposes how the ions follow a strain or a field, and directions in which it slides are pinned. That can leave one cell's modulus a fifth too high. The moduli are Voigt's averages, an upper bound. Neighbours are counted within 1.32 times the cation's usual distance to its three nearest anions, and their means are over the cations. The mean bond length averages each kind of bond's median. The formation energy is from the elements' crystals and molecules, whose runs had their own cutoff and k-meshes, with no correction. The electrons' responses are plain r²SCAN's. The spectrum is of independent electrons on a finer mesh, with the empty bands raised by HSE06's shift. Tauc's line is fitted where α is 30,000 to 200,000 per cm, and no gap is given where it ends well below the cells' lowest transitions. The index is at 633 nm, from ε∞ in a finite field, with that spectrum's dispersion.", "check_against_measurements": {"summary": "Against measurements on dense films and bulk glasses of oxides and oxynitrides, this method's mean error, and its root-mean-square error in a change, were: density 1% low and 5% (45 cases); Young's modulus 18% low and 21% (29 cases); index 1% high and 3% (34 cases); dielectric constant κ 3% low and 37% (76 cases); Tauc gap 13% low and 23% (31 cases, and 1 with no value). Over amorphous materials of all sorts, they were 1% high and 2% for 50 bond lengths, and 1% high and 13% for 53 coordination numbers. No formation energy or thermal conductivity was compared.", "properties": {"density": {"bar": "met", "least_change_taken_as_resolved": "12%"}, "Young's modulus": {"bar": "missed, with an error in a change of 21% (23% among films), against a bar of 11% and 64% for predicting no change", "least_change_taken_as_resolved": "26%"}, "refractive index": {"bar": "missed, with an error in a change of 4.1% among films, against a bar of 3.5% and 19% for predicting no change", "least_change_taken_as_resolved": "7%"}, "dielectric constant κ": {"bar": "missed, with an error in a change of 37% (45% among films), against a bar of 15% and 90% for predicting no change", "least_change_taken_as_resolved": "57%"}, "Tauc gap": {"bar": "missed, with an error in a change of 23%, against a bar of 9% and 39% for predicting no change", "least_change_taken_as_resolved": "26%"}, "mean bond length": {"bar": "missed, with an error in a change of 2.7% among films, against a bar of 2% and 22% for predicting no change", "least_change_taken_as_resolved": "4%"}, "mean coordination number": {"bar": "missed, with an error in a change of 13% (15% among films), against a bar of 10% and 69% for predicting no change", "least_change_taken_as_resolved": "17%"}}}, "atoms_in_the_cell": {"B": 10, "O": 61, "Si": 15, "Zn": 16}, "density_g_per_cm3": 2.872, "mean_coordination": 3.902, "mean_bond_length_angstrom": 1.738, "formation_energy_ev_per_atom": -2.381, "static_dielectric_constant": 5.266, "refractive_index": 1.547, "electronic_dielectric_constant": 2.357, "hse06_gap_between_levels_at_gamma_ev": 4.766, "failures": ["It gave no elastic constants. They came out unstable, which this method's noise can cause."], "structure_from_the_learned_potential": {"cubic_cell_side_angstrom": 11.409, "positions_angstrom": {"B": [[9.647, 5.406, 5.396], [0.884, 4.942, 9.961], [3.495, 2.657, 4.296], [4.396, 10.436, 6.007], [6.041, 8.103, 10.943], [10.713, 6.881, 10.877], [2.094, 8.307, 7.923], [2.842, 4.222, 11.348], [1.251, 2.212, 5.223], [7.57, 10.236, 5.813]], "O": [[7.378, 10.003, 7.186], [9.429, 11.085, 3.316], [7.942, 0.601, 1.315], [5.248, 9.226, 11.072], [6.284, 10.377, 2.669], [10.655, 8.11, 6.794], [0.7, 10.568, 10.893], [2.099, 6.99, 7.452], [6.11, 1.578, 2.922], [1.656, 1.264, 0.778], [2.554, 5.25, 0.862], [5.487, 0.391, 0.576], [10.152, 5.2, 6.685], [10.662, 9.093, 4.222], [10.307, 6.596, 4.647], [4.769, 2.928, 4.767], [0.634, 10.868, 5.735], [6.278, 10.984, 9.498], [10.545, 0.637, 1.073], [4.97, 10.877, 7.184], [9.946, 4.309, 4.487], [6.736, 4.097, 3.246], [7.031, 1.184, 7.559], [0.386, 2.46, 6.275], [7.202, 0.007, 5.283], [2.558, 2.509, 5.33], [5.81, 7.43, 3.657], [7.281, 2.565, 5.197], [4.906, 9.391, 5.282], [8.647, 8.527, 2.656], [10.149, 10.447, 8.437], [0.473, 4.072, 2.061], [3.222, 2.582, 3.006], [9.37, 2.186, 2.922], [0.329, 5.012, 8.766], [8.54, 5.763, 2.315], [1.255, 7.781, 5.044], [0.557, 6.548, 2.347], [1.537, 5.261, 5.513], [9.976, 7.249, 0.49], [8.142, 5.79, 5.457], [1.738, 8.711, 9.151], [6.128, 7.298, 6.202], [6.72, 5.441, 7.925], [9.364, 1.271, 6.214], [8.167, 5.67, 10.202], [0.627, 1.728, 4.063], [8.204, 7.262, 7.895], [10.684, 7.483, 9.671], [0.977, 10.485, 2.153], [1.586, 0.148, 7.943], [6.229, 7.509, 9.703], [3.259, 11.106, 5.624], [3.713, 6.948, 5.258], [3.818, 3.357, 0.048], [8.298, 9.324, 5.137], [6.638, 7.6, 0.638], [3.741, 11.37, 10.315], [1.922, 4.151, 10.277], [0.282, 5.734, 11.095], [2.498, 9.231, 6.983]], "Si": [[0.638, 11.388, 0.877], [1.993, 10.747, 6.612], [11.077, 7.917, 5.264], [9.169, 9.557, 3.743], [1.009, 5.411, 1.312], [9.329, 0.797, 2.103], [6.446, 0.35, 1.935], [7.298, 6.409, 9.133], [6.165, 2.79, 3.988], [7.754, 1.338, 6.101], [7.319, 6.38, 6.722], [5.196, 10.806, 10.712], [5.082, 7.791, 5.064], [2.213, 6.716, 5.823], [6.374, 11.156, 7.916]], "Zn": [[0.373, 5.12, 3.887], [6.643, 8.622, 2.279], [10.049, 7.089, 2.457], [1.478, 2.414, 2.334], [9.154, 9.062, 7.681], [10.193, 2.345, 4.792], [8.744, 3.948, 2.827], [3.45, 1.546, 0.093], [7.033, 5.951, 3.593], [11.238, 9.405, 9.613], [10.901, 0.345, 7.218], [8.141, 6.333, 0.543], [10.587, 6.499, 8.022], [2.157, 10.647, 9.567], [0.486, 4.231, 6.967], [0.678, 10.94, 3.871]]}}, "structure_relaxed_by_dft": {"cubic_cell_side_angstrom": 11.383, "positions_angstrom": {"B": [[9.62, 5.383, 5.375], [0.888, 4.921, 9.937], [3.476, 2.7, 4.301], [4.379, 10.408, 5.988], [6.038, 8.076, 10.913], [10.7, 6.88, 10.848], [2.087, 8.274, 7.907], [2.856, 4.209, 11.331], [1.24, 2.185, 5.232], [7.536, 10.22, 5.8]], "O": [[7.359, 9.997, 7.179], [9.421, 11.062, 3.311], [7.911, 0.584, 1.32], [5.236, 9.196, 11.041], [6.268, 10.352, 2.696], [10.649, 8.09, 6.783], [0.703, 10.532, 10.867], [2.094, 6.959, 7.427], [6.072, 1.584, 2.927], [1.668, 1.246, 0.798], [2.551, 5.229, 0.874], [5.457, 0.382, 0.596], [10.126, 5.17, 6.665], [10.643, 9.07, 4.203], [10.285, 6.58, 4.634], [4.754, 2.964, 4.774], [0.614, 10.841, 5.73], [6.268, 10.968, 9.494], [10.521, 0.625, 1.061], [4.938, 10.833, 7.183], [9.926, 4.289, 4.462], [6.713, 4.101, 3.212], [6.973, 1.199, 7.538], [0.378, 2.417, 6.295], [7.17, 0.019, 5.267], [2.543, 2.509, 5.334], [5.815, 7.416, 3.645], [7.261, 2.58, 5.178], [4.897, 9.367, 5.265], [8.618, 8.508, 2.645], [10.128, 10.441, 8.41], [0.441, 4.062, 2.026], [3.194, 2.672, 3.008], [9.35, 2.182, 2.905], [0.304, 4.973, 8.755], [8.546, 5.751, 2.293], [1.265, 7.754, 5.024], [0.583, 6.545, 2.349], [1.531, 5.227, 5.489], [9.977, 7.256, 0.495], [8.121, 5.771, 5.429], [1.741, 8.674, 9.142], [6.114, 7.288, 6.195], [6.716, 5.415, 7.904], [9.322, 1.272, 6.213], [8.217, 5.666, 10.16], [0.614, 1.712, 4.064], [8.203, 7.241, 7.859], [10.658, 7.469, 9.637], [0.962, 10.442, 2.159], [1.592, 0.153, 7.93], [6.249, 7.495, 9.671], [3.245, 11.083, 5.597], [3.716, 6.912, 5.239], [3.838, 3.344, 0.058], [8.277, 9.312, 5.128], [6.626, 7.57, 0.641], [3.731, 11.343, 10.29], [1.942, 4.147, 10.247], [0.293, 5.729, 11.066], [2.482, 9.207, 6.964]], "Si": [[0.641, 11.347, 0.876], [1.983, 10.724, 6.591], [11.063, 7.898, 5.25], [9.147, 9.534, 3.733], [1.004, 5.408, 1.3], [9.307, 0.792, 2.093], [6.417, 0.351, 1.952], [7.31, 6.383, 9.104], [6.143, 2.81, 3.976], [7.716, 1.351, 6.09], [7.301, 6.357, 6.697], [5.18, 10.776, 10.698], [5.077, 7.771, 5.045], [2.217, 6.68, 5.799], [6.34, 11.137, 7.909]], "Zn": [[0.36, 5.088, 3.871], [6.609, 8.606, 2.263], [10.039, 7.078, 2.461], [1.458, 2.41, 2.343], [9.14, 9.054, 7.646], [10.143, 2.336, 4.787], [8.726, 3.937, 2.797], [3.458, 1.535, 0.102], [7.034, 5.947, 3.554], [11.211, 9.389, 9.578], [10.885, 0.396, 7.228], [8.141, 6.324, 0.529], [10.544, 6.471, 8.0], [2.157, 10.615, 9.547], [0.494, 4.209, 6.96], [0.638, 10.917, 3.87]]}}, "run_times": ["melt and quench on the learned potential PET-MAD-S 1.6 (with VASP's single points, to correct its pressure), 6 runs (99 to 104 atoms): 2,519 to 3,874 s each on 16 vCPUs (AMD EPYC, Intel Xeon).", "r²SCAN+rVV10 relaxation in VASP, 6 runs (99 to 104 atoms): 767 to 1,402 s each on 16 vCPUs (AMD EPYC, Intel Xeon).", "r²SCAN response to a field in VASP, 4 runs (99 to 104 atoms): 832 to 2,405 s each on 16 vCPUs (AMD EPYC, Intel Xeon).", "r²SCAN+rVV10 force constants in VASP, 4 runs (99 to 104 atoms): 878 to 1,992 s each on 16 vCPUs (AMD EPYC, Intel Xeon).", "r²SCAN+rVV10 elastic constants in VASP, 4 runs (99 to 104 atoms): 1,532 to 3,257 s each on 16 vCPUs (AMD EPYC, Intel Xeon).", "HSE06 levels in VASP, 4 runs (99 to 104 atoms): 125 to 298 s each on 16 vCPUs (AMD EPYC, Intel Xeon).", "r²SCAN optical spectrum in VASP, 4 runs (99 to 104 atoms): 1,178 to 1,957 s each on 16 vCPUs (AMD EPYC, Intel Xeon).", "r²SCAN response to a field in VASP (again, by damped steps, as the Born charges had missed their sum rule) (102 atoms): 1,394 s on 16 vCPUs (Intel Xeon).", "r²SCAN+rVV10 elastic constants in VASP, with no result, 2 runs: 2,158 to 3,106 s each on 16 vCPUs (AMD EPYC, Intel Xeon)."]}